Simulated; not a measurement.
{"formula": "Cs3SrPu2O9", "space_group": "Cm", "property": "effective masses", "method": {"name": "r²SCAN without spin–orbit coupling or phonons, as the bare bands' conductivity masses, averaged over each edge's carriers at 300 K", "program": "The DFT code and BoltzTraP2 26.3.1"}, "notes": ["A carrier's mass is the harmonic mean over directions.", "The distance to the next band is the least at one k-point, among the states within 0.1 eV of the edge.", "The moments are held in their order, which a real crystal may have lost at 300 K. Another order, even of nearly the same energy, can halve or double a heavy mass.", "Values are capped at 50 mₑ. A heavier mass is only rough, and the interpolation's noise can make it far too light.", "In reality an actinide's 5f bands are much changed by spin–orbit coupling and by correlation, which are left out, so the figures for any edge that is made of them are only a rough guide.", "The remaining notes are on the crystal's structure and ground state.", "A partly filled 5f shell has several states in r²SCAN, and a calculation can end in one that is up to 0.1 eV per atom above the lowest, with another gap and another ranking of the magnetic orders. An order of the 5f electrons can distort a crystal far more here than it really does: in our tests it strained a cubic one by 3.5%.", "r²SCAN puts the filled 5f levels of plutonium too high and the empty ones too low, so the real gap may be much wider than r²SCAN's, as it was by 1.5 to 2 eV in our tests of three dioxides.", "With spin–orbit coupling a gap in r²SCAN is usually too narrow, so it needn't be nearer the real one than the gap without.", "r²SCAN can choose the wrong magnetic order, or give one to a crystal that really has none."], "caution": "Some of these results are doubtful; see the notes after them.", "structure": {"cell": {"a": 11.022, "b": 6.275, "c": 7.756, "beta": 90.99}, "sites": [["Cs", "2a", 0, 0, 0], ["Cs", "2a", 0.3317, 0, 0.6828], ["Cs", "2a", 0.6651, 0, 0.3418], ["Sr", "2a", 0.662, 0, 0.8459], ["Pu", "2a", 0.338, 0, 0.183], ["Pu", "2a", 0.9974, 0, 0.4974], ["O", "2a", 0.1391, 0, 0.355], ["O", "2a", 0.4866, 0, 0.0322], ["O", "2a", 0.8577, 0, 0.6379], ["O", "4b", 0.0719, 0.2218, 0.6466], ["O", "4b", 0.2626, 0.2196, 0.0396], ["O", "4b", 0.4131, 0.2454, 0.3404]], "relaxed_in": "r²SCAN", "starting_structure": "a calculated one from the Alexandria database"}, "values": {"electron_mass_mₑ": 8.3, "electron_masses_by_direction_mₑ": {"along b": 3.4, "along a": 16, "along c": "over 50"}, "electron_density_of_states_mass_mₑ": 5.9, "effective_density_of_conduction_states_at_300_K_per_cm3": 3.6e+20, "distance_to_the_next_conduction_band_of_its_spin_eV": 0.04, "hole_mass_mₑ": 33, "hole_masses_by_direction_mₑ": {"along b": 12, "along a": "over 50", "along c": "over 50"}, "hole_density_of_states_mass_mₑ": 16, "effective_density_of_valence_states_at_300_K_per_cm3": 1.6e+21, "distance_to_the_next_valence_band_of_its_spin_eV": 0.75}, "ground_state": {"method": "r²SCAN", "program": "dft", "energy_above_hull_meV_per_atom": 49, "magnetic_order": "antiferromagnetic"}, "notes_on_the_results": {"notes": ["Electrons: 3.35 mₑ along b, 16.1 along a and 2500 along c, with a harmonic mean of 8.31. Their density-of-states mass, with all bands and valleys, is 5.89 mₑ. At the edge's own wavevector, the next band of its spin lies 0.11 eV higher. Among the states within 0.1 eV of the edge, that vertical distance falls to about 0.04 eV.", "Holes: 12.5 mₑ along b, 100 along a and over 100000 along c, with a harmonic mean of 33.5. Their density-of-states mass, with all bands and valleys, is 15.7 mₑ. At the edge's own wavevector, the next band of its spin lies 0.89 eV lower. Among the states within 0.1 eV of the edge, that vertical distance falls to about 0.75 eV.", "The gap of these bands, 0.74 eV, is well under HSE06's, 2.36, so their edges may be other states than the real ones, or have other shapes.", "The magnetic cell is twice as large as the crystal's primitive cell. That folds the bands, so the next band can be the same one, brought from another wavevector.", "The remaining notes are on the crystal's structure and ground state.", "The crystal's relaxation began in space group P-3m1 with 15 atoms in the primitive cell, and didn't keep that symmetry.", "The ground state's moments on plutonium are the spins alone, without the orbital moments that spin–orbit coupling brings. The real moments on plutonium, and their order, may be quite different, or they may vanish."], "on_the_method": {"known_error": "We have no test on magnets or on bands as narrow as its electrons' and holes', whose masses depend strongly on the functional, and whose real carriers often hop as small polarons."}}, "run_times": {"this_property": ["r²SCAN single point with band energies, 5 runs (30 atoms, 72 k-points, spin-polarised): from 60 s (bands at 36 k-points) to 32 min (bands at 320 k-points) on 16 vCPUs, summing to 49 min.", "BoltzTraP2, band interpolation and Boltzmann transport (30 atoms, 14 bands, 139 irreducible k-points): 5 s on 4 vCPUs (Intel Xeon).", "Together these used 13 vCPU-hours."]}}